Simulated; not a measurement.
{"formula": "Fe2NiGa", "space_group": "F-43m", "property": "surface energy and work function", "of": {"face": "(1 1 1)", "terminations": ["half a plane of Fe, with Ga at 0.83 Å beneath it as cut", "half a plane of Fe, with Fe at 0.83 Å and Ni at 1.65 Å beneath it as cut"]}, "method": {"name": "r²SCAN on a slab", "program": "dft", "known_error": "In our r²SCAN tests on four faces of Fe and Ni, work functions were 0.25 to 1.0 eV too low, and Fe's mean surface energy matched measurement; other magnets' are untested."}, "notes": ["The slab was started in the crystal's magnetic order, and no other was tried at the face.", "The surface stress is rough: in our test on one face of a metal, it went from 0.8 to 1.9 N/m with the mesh and the thickness.", "The moments are sizes, for each element's outermost atoms, however deep those lie. Each is within a sphere whose radius is about 0.4 of its atom's shortest bond, so a change in that bond at the face changes the value by that alone.", "The cut leaves half of one plane on each side, and a face that ends in a whole plane can have very different values.", "The cut breaks 35.3 Fe–Ga (2.48 to 2.86 Å), 28.2 Fe–Ni (2.48 to 2.86 Å), 14.1 Fe–Fe (2.48 Å) and 7.1 Ni–Ga (2.48 Å) bonds per nm², for the two new faces together.", "The slab's two sides differ, so its energy and stress are their means, and any pair of numbers is in the order of the terminations.", "The slab is bare and stoichiometric. A learned potential (PET-OMat) chose its cut and starting positions, from which r²SCAN relaxed it, with its middle held. A reconstruction may have been missed, and no other thickness was tried.", "The remaining notes are on the crystal's structure and ground state.", "r²SCAN puts the magnetic metals Cr, Fe and Co too low in energy beside many of their compounds, so one that has been made can seem unstable, most of all where that element is among its competing phases.", "r²SCAN can give a metal moments that are too large, or that the real one lacks, and can choose the wrong order."], "structure": {"cell": {"a": 5.721}, "sites": [["Fe", "4a", 0, 0, 0], ["Fe", "4c", 0.25, 0.25, 0.25], ["Ni", "4b", 0.5, 0.5, 0.5], ["Ga", "4d", 0.75, 0.75, 0.75]], "relaxed_in": "r²SCAN", "starting_structure": "a calculated one from the Open Quantum Materials Database", "slab": {"atoms": 32, "thickness_A": 13.2, "surface_cell": {"a": 4.05, "b": 7.01, "gamma": 90.0}}}, "values": {"mean_surface_energy_J_per_m2": 2.17, "work_function_eV": [4.16, 3.78], "mean_tensile_surface_stress_averaged_over_directions_N_per_m": 1.9, "outer_atoms_move_out_from_slab_middle_A": [{"Fe": -0.22}, {"Fe": -0.04}], "moment_within_spheres_of_topmost_atoms_μB": [{"Fe": 2.93, "Ni": 0.46}, {"Fe": 3.08, "Ni": 0.66}], "their_moment_within_spheres_in_the_crystal_μB": [{"Fe": 2.2, "Ni": 0.55}, {"Fe": 2.2, "Ni": 0.55}]}, "ground_state": {"method": "r²SCAN", "program": "dft", "energy_above_hull_meV_per_atom": 28, "magnetic_order": "ferromagnetic"}, "notes_on_the_results": {"notes": ["Another cut of this face gives 2.16 J/m², as the mean of its two sides."]}, "run_times": {"this_property": ["The learned potential PET-OMat, first guess at the structure, which DFT may not use (4 atoms): 10 s on 4 vCPUs (AMD EPYC).", "The learned potential PET-OMat, screening and relaxations of candidate slabs, 3 runs (at most 96 atoms): from 27 s (1 face) to 56 s (7 faces) on 16 vCPUs, summing to 1.9 min.", "r²SCAN relaxation in a fixed cell, 5 runs (spin-polarised, cell with vacuum): from 37 s (16 atoms, 81 k-points, 5 steps) to 6.0 min (32 atoms, 54 k-points, 5 steps) on 16 vCPUs, summing to 11 min.", "r²SCAN single point, 7 runs (spin-polarised): from 39 s (8 atoms, 2,300 k-points) to 4.3 min (32 atoms, 112 k-points, cell with vacuum) on 16 vCPUs, summing to 16 min.", "r²SCAN single point, 3 runs (4 atoms, spin-polarised): from 3.1 min (3,920 k-points) to 5.9 min (4,620 k-points) on 4 vCPUs (Intel Xeon), summing to 12 min.", "Together these used 8.6 vCPU-hours.", "These runs were for 5 cuts of its faces together."]}}